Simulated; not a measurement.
{"formula": "SrBi2Ta2O9", "space_group": "Cmc2_1", "property": "a dopant's or impurity's charge states, levels and formation energy", "of": {"defect": "Cd on Sr's site"}, "series": ["Guests on Sr's site in SrBi2Ta2O9 (Cmc2_1)", "Cd on Sr's site in different crystals"], "results": {"r²SCAN": {"method": {"name": "r²SCAN supercell at one k-point, searched from several starting structures in PBEsol, corrected for its size, and set against HSE06's band edges, with the energies of the states that are stable or nearly so from a larger supercell of 252 atoms", "program": "VASP 6.6.1 for the supercells and the alignment of the band edges, and our DFT code for the host's permittivities, gap in HSE06 and competing phases, with our own scripts for the search, the relaxations and the size correction", "known_error": "As it's run here, against 16 measured levels of s and p elements on a site (12 in Si or Ge), this method was 0.09 eV off on average, or 7% of the gap (34% at worst), where guessing mid-gap is 31% off. That passed our mark. It gave no value for 2 more. The tests of the method as it's run here weren't blind: the calculation, and our rules for which values count, were refined after results on those cases had been seen, though nothing was fitted to them. Formation energies were checked only for 8 interstitial 3d metals in Si, and were 0.43 eV (16%) from measured ones on average, and mostly too low.", "formation_energies": "They are VASP's, all lowered by 0.01 eV, which is our DFT code's difference from it on single points at a charge of 0, each with its own elements. That is because VASP's PAW files here are lighter."}, "values": {"host_band_gap_in_HSE06_eV": 3.77, "stable_charges": [0], "further_charges_may_be_stable": true, "transition_levels": [], "formation_energy_with_fermi_level_at_valence_band_top_eV": {"0": 0.34}, "formation_energy_with_fermi_level_in_mid_gap_eV": 0.34, "growth_for_these_energies": {"favours_the_defect": "most", "chemical_potentials_from_elements_at_0_K_eV": {"Cd": -1.42, "Sr": -6.05}, "in_equilibrium_with": ["solid Bi₂CdTa₂O₉ (structure by analogy)"]}}, "bader_charges": {"method": "Bader's partition of r²SCAN's density in our DFT code, on VASP's structures and spins, in units of e. They are usually much smaller than formal charges.", "by_the_cell's_charge": {"+2": {"guest": 1.4, "atom_that_it_replaces": 1.63, "nearest_neighbours": [{"element": "O", "count": 7, "mean_charge": -1.23, "in_the_perfect_crystal": -1.34}]}, "0": {"guest": 1.37, "atom_that_it_replaces": 1.63, "nearest_neighbours": [{"element": "O", "count": 6, "mean_charge": -1.33, "in_the_perfect_crystal": -1.35}]}}}, "second_code": {"method": "Our DFT code repeated the stable states in r²SCAN as single points on VASP's structures and spins, with its own PAW files and its own energies of the elements. It then searched each for a lower electronic state, with the spin free and the atoms held. The structures, the band edges, any change in a larger supercell and any hydrogen-like estimate are taken from the first calculation, so those aren't checked. For a localised carrier only the closed shell at its structure was repeated, since its energy is taken from that.", "formation_energy_from_the_elements_in_mid_gap": {"VASP_eV": 4.98, "dft_eV": 4.97, "difference_as_percent": -0.2}, "search_by_charge": {"+2": "It found no state more than 0.05 eV lower.", "0": "It found no state more than 0.05 eV lower."}}}, "HSE06": {"method": {"name": "HSE06 supercell at one k-point, with the atoms relaxed from where r²SCAN left them after a search in PBEsol, and corrected for its size, with r²SCAN's changes of energy in a larger supercell of 252 atoms", "program": "Our DFT code, after the semilocal runs in VASP 6.6.1, with our own scripts for the search, the relaxations and the size correction", "known_error": "As it's run here, against 18 measured levels of s and p elements on a site (13 in Si or Ge), this method was 0.08 eV off on average, or 9% of the gap (36% at worst), and mostly too high, where guessing mid-gap is 32% off. That passed our mark. The tests of the method as it's run here weren't blind: the calculation, and our rules for which values count, were refined after results on those cases had been seen, though nothing was fitted to them."}, "values": {"host_band_gap_eV": 3.76, "stable_charges": [0], "further_charges_may_be_stable": true, "transition_levels": []}}, "DD-RSH-CAM": {"method": {"name": "DD-RSH-CAM supercell at one k-point, with the atoms relaxed from where r²SCAN left them after a search in PBEsol, and corrected for its size, with r²SCAN's changes of energy in a larger supercell of 252 atoms", "program": "Our DFT code, after the semilocal runs in VASP 6.6.1, with our own scripts for the search, the relaxations and the size correction", "known_error": "As it's run here, against 16 measured levels of s and p elements on a site (13 in Si or Ge), this method was 0.10 eV off on average, or 10% of the gap (42% at worst), and mostly too high, where guessing mid-gap is 31% off. That passed our mark. It gave no value for 2 more. The tests of the method as it's run here weren't blind: the calculation, and our rules for which values count, were refined after results on those cases had been seen, though nothing was fitted to them."}, "values": {"host_band_gap_eV": 4.43, "stable_charges": [0], "further_charges_may_be_stable": true, "transition_levels": []}}}, "agreement": "The functionals r²SCAN, HSE06 and DD-RSH-CAM agree that this defect stays neutral, with no donor or acceptor level. Further charges may be stable in each. These results aren't independent: the hybrids start from r²SCAN's structures and spins, or from each other's, and try no other charge, and r²SCAN takes HSE06's band edges.", "formation_energy_from_the_elements_in_mid_gap": {"about": "The guest comes from its element at 0 K, and any atom that it replaces returns to its own, so no compound limits their chemical potentials. The Fermi level is in the middle of HSE06's gap, and each method has its own lowest charge there. The elements have r²SCAN's structures and magnetic orders in each method, but for weak moments and moves worth under 0.05 eV, and any change that r²SCAN found in a larger supercell is added in each. Unless it's noted otherwise, the r²SCAN and rev-vdW-DF2 values are VASP's, shifted by our DFT code's difference from it on single points in r²SCAN. The HSE06 value comes from the same code and supercells as its levels, with no dispersion forces. The rev-vdW-DF2 value comes from single points in VASP on r²SCAN's structures and spins, at each charge within 0.5 eV of the lowest in r²SCAN. HSE06's and rev-vdW-DF2's formation energies haven't been checked against measurements.", "r²SCAN": {"program": "VASP, shifted towards our DFT code", "charge": 0, "energy_eV": 4.97}, "HSE06": {"program": "our DFT code", "charge": 0, "energy_eV": 4.96, "by_charge_with_fermi_level_at_valence_band_top_eV": {"0": 4.96}}, "rev-vdW-DF2": {"program": "VASP, shifted towards our DFT code", "charge": 0, "energy_eV": 5.03}, "agreement": {"on_the_sign": "they agree", "spread_eV": 0.07, "spread_as_percent_of_the_mean_size": 1}}, "explaining_quantities": {"about": "These are for the first supercell, and the charges that came out stable, except those whose energy is only an estimate. Each functional relaxes from the last one's structure, and stops once it's predicted to gain under 8 meV more (16 in r²SCAN, after its first step), so distances may be a few hundredths of an Å off its own minimum, or still the last one's. One k-point can split bonds that should be equal, by as much as 6% for a soft centre in a narrow gap, and so a splitting of that size doesn't show a real distortion. A guest's move off its site may be false too. Orbitals are Kohn–Sham ones at the supercell's one k-point, which misses the band edges, and count from that functional's own valence-band top with no correction for the cell's charge, so they aren't transition levels. The nearest atoms needn't all be bonded.", "host_band_edges_on_r²SCAN's_structure_with_the_mean_potentials_aligned": {"r²SCAN": {"valence_band_top_eV": 0.0, "conduction_band_bottom_eV": 2.92}, "HSE06": {"valence_band_top_eV": -0.57, "conduction_band_bottom_eV": 3.2}}, "host_static_permittivity_in_r²SCAN_principal_values": [65.8, 75.7, 85.4], "r²SCAN": {"moments_and_shares": "within VASP's atomic spheres", "nearest_atoms_of_the_replaced_atom_Å": {"O": [2.52, 2.58, 2.58, 2.61, 2.61, 2.7, 2.78, 2.78, 2.88, 3.0, 3.0, 3.03]}, "by_charge": {"+2": {"is_settled": false, "nearest_atoms_Å": {"O": [2.25, 2.33, 2.38, 2.4, 2.42, 2.59, 2.67, 2.81, 3.07, 3.14, 3.21, 3.21]}, "guest_off_its_site_Å": 0.32, "largest_move_of_a_host_atom_Å": 1.17, "the_cell's_moment_μB": 0, "highest_filled_orbital": {"eV": -0.03, "percent_on_the_guest": 0}, "lowest_empty_orbital": {"eV": 3.16, "percent_on_the_guest": 1}}, "+1": {"is_settled": false, "nearest_atoms_Å": {"O": [2.3, 2.46, 2.46, 2.46, 2.47, 2.55, 2.83, 2.83, 2.99, 3.06, 3.23, 3.23]}, "guest_off_its_site_Å": 0.13, "largest_move_of_a_host_atom_Å": 0.25, "percent_of_the_trapped_carrier_on_the_guest": 0}, "0": {"no_atom_moved_in_this_functional": true, "nearest_atoms_Å": {"O": [2.31, 2.46, 2.46, 2.5, 2.5, 2.58, 2.85, 2.86, 3.04, 3.06, 3.18, 3.19]}, "guest_off_its_site_Å": 0.08, "largest_move_of_a_host_atom_Å": 0.25, "the_cell's_moment_μB": 0, "highest_filled_orbital": {"eV": -0.05, "percent_on_the_guest": 0}, "lowest_empty_orbital": {"eV": 3.27, "percent_on_the_guest": 1}}}}, "HSE06": {"moments_and_shares": "Hirshfeld's and Voronoi's, in our DFT code", "nearest_atoms_of_the_replaced_atom_Å": {"O": [2.52, 2.58, 2.58, 2.59, 2.6, 2.69, 2.78, 2.78, 2.88, 2.96, 2.96, 3.04]}, "by_charge": {"+2": {"is_settled": false, "nearest_atoms_Å": {"O": [2.25, 2.31, 2.38, 2.38, 2.43, 2.61, 2.68, 2.81, 3.05, 3.13, 3.18, 3.21]}, "guest_off_its_site_Å": 0.32, "largest_move_of_a_host_atom_Å": 1.2, "the_cell's_moment_μB": 0, "highest_filled_orbital": {"eV": -0.03, "percent_on_the_guest": 0}, "lowest_empty_orbital": {"eV": 4.1, "percent_on_the_guest": 0}}, "0": {"nearest_atoms_Å": {"O": [2.31, 2.45, 2.46, 2.47, 2.48, 2.57, 2.84, 2.85, 3.04, 3.07, 3.14, 3.15]}, "guest_off_its_site_Å": 0.09, "largest_move_of_a_host_atom_Å": 0.26, "the_cell's_moment_μB": 0, "highest_filled_orbital": {"eV": -0.02, "percent_on_the_guest": 0}, "lowest_empty_orbital": {"eV": 4.15, "percent_on_the_guest": 0}}}}, "DD-RSH-CAM": {"moments_and_shares": "Hirshfeld's and Voronoi's, in our DFT code", "nearest_atoms_of_the_replaced_atom_Å": {"O": [2.53, 2.58, 2.58, 2.59, 2.59, 2.7, 2.78, 2.78, 2.88, 2.91, 2.91, 3.03]}, "by_charge": {"+2": {"is_settled": false, "nearest_atoms_Å": {"O": [2.25, 2.3, 2.36, 2.38, 2.44, 2.62, 2.69, 2.8, 3.04, 3.11, 3.12, 3.19]}, "guest_off_its_site_Å": 0.32, "largest_move_of_a_host_atom_Å": 1.24, "the_cell's_moment_μB": 0, "highest_filled_orbital": {"eV": -0.04, "percent_on_the_guest": 0}, "lowest_empty_orbital": {"eV": 4.79, "percent_on_the_guest": 0}}, "0": {"nearest_atoms_Å": {"O": [2.32, 2.45, 2.46, 2.47, 2.47, 2.57, 2.84, 2.85, 3.03, 3.05, 3.09, 3.1]}, "guest_off_its_site_Å": 0.09, "largest_move_of_a_host_atom_Å": 0.25, "the_cell's_moment_μB": 0, "highest_filled_orbital": {"eV": -0.01, "percent_on_the_guest": 0}, "lowest_empty_orbital": {"eV": 4.83, "percent_on_the_guest": 0}}}}}, "structure": {"host": {"relaxed_in": "r²SCAN", "relaxed_by": "our DFT code", "cell": {"a": 25.143, "b": 5.553, "c": 5.558}, "sites": [["Sr", "4a", 0, 0.2478, 0], ["Bi", "8b", 0.1999, 0.2819, 0.0875], ["Ta", "8b", 0.0833, 0.2521, 0.4973], ["O", "4a", 0, 0.2068, 0.4833], ["O", "8b", 0.0675, 0.4914, 0.7453], ["O", "8b", 0.0836, 0.0127, 0.2263], ["O", "8b", 0.1567, 0.317, 0.4776], ["O", "8b", 0.2503, 0.0204, 0.2961]], "starting_structure": "a measured one from the Crystallography Open Database"}, "defect_in_r²SCAN": {"supercell_vectors_Å": [[0.0, 0.0, -11.117], [0.0, 11.105, -5.558], [12.571, -2.776, 0.0]], "the_16_nearest_atoms_from_the_guest_by_charge_Å": {"+2, not settled": [["O", -0.72, -2.0, -0.76], ["O", 1.58, 1.18, 1.25], ["O", 1.58, 1.01, -1.47], ["O", -1.73, 1.1, 1.23], ["O", -1.63, 1.01, -1.48], ["O", 1.74, -1.61, 1.05], ["O", -0.13, -0.52, 2.61], ["O", -0.06, 2.8, -0.2], ["O", -2.0, -1.77, -1.52], ["O", -0.04, -0.54, -3.09], ["O", 2.07, -1.81, -1.66], ["O", -2.4, -1.71, 1.29], ["Ta", 2.04, 2.53, -0.13], ["Ta", -2.14, 2.49, -0.11], ["Ta", 1.98, -0.27, 2.62], ["Ta", -2.19, -0.26, 2.66]], "+1, not settled": [["O", 0.0, -2.29, -0.24], ["O", -1.63, 1.39, 1.2], ["O", 1.64, 1.39, 1.2], ["O", 1.56, 1.16, -1.5], ["O", -1.57, 1.17, -1.51], ["O", 0.0, -0.29, 2.53], ["O", -2.21, -1.35, 1.14], ["O", 2.22, -1.35, 1.14], ["O", 0.0, -0.27, -2.98], ["O", 0.0, 3.05, -0.27], ["O", -2.24, -1.56, -1.72], ["O", 2.24, -1.57, -1.73], ["Ta", -2.1, 0.0, 2.61], ["Ta", 2.11, 0.0, 2.61], ["Ta", 2.06, 2.75, -0.16], ["Ta", -2.06, 2.75, -0.16]], "0": [["O", 0.0, -2.31, -0.17], ["O", -1.6, 1.21, -1.42], ["O", 1.6, 1.21, -1.42], ["O", -1.64, 1.39, 1.27], ["O", 1.65, 1.39, 1.27], ["O", 0.01, -0.31, 2.56], ["O", -2.22, -1.35, 1.18], ["O", 2.24, -1.35, 1.17], ["O", 0.0, -0.32, -3.02], ["O", 0.0, 3.06, -0.19], ["O", -2.2, -1.57, -1.68], ["O", 2.2, -1.58, -1.69], ["Ta", -2.09, -0.02, 2.66], ["Ta", 2.1, -0.02, 2.66], ["Ta", -2.07, 2.74, -0.1], ["Ta", 2.07, 2.74, -0.1]]}}}, "notes": {"on all the methods": ["Charges from +2 to −2 were calculated, in a supercell of 112 atoms whose images lie 11.1 Å apart. There, at one mean-value k-point, away from Γ, VASP relaxed 58 defect structures with PBEsol, and then, with r²SCAN, the best at each charge that the defect held. A relaxation stops, often at its first step in the second functional, once it is predicted to gain under 4 meV more in the first or 8 meV in the second (16 after its first step), and that gain is counted. One that runs out of steps may have up to 50 meV left. The size correction (after Kumagai and Oba) uses a static permittivity of 66 to 85 by axis. Of the structures in PBEsol, 16 began from random distortions, at charges of +2 and 0, and one of these came to no usable end. Where PBEsol left other forms near the best there, the lowest few were relaxed in r²SCAN too. That stage found no clearly lower state that is counted.", "An electron that might trap itself beside it wasn't sought.", "This Cd has no valence electron left to give once the defect's charge is 0, so at +2 the further holes are on the host's atoms.", "Only the nearest neighbours are listed, so longer bonds may be left out.", "Every value leaves out spin–orbit coupling, which in r²SCAN narrows the host's gap by 0.02 eV (1%).", "The host was relaxed with its symmetry kept. On a coarser k-mesh that both codes took, VASP's gap with the supercell's PAW files differs from our DFT code's in HSE06 by −0.061 eV (−1.6%), and in DD-RSH-CAM by −0.062 eV (−1.4%). The conduction-band bottom is set by our DFT code's gap, so depths below it from VASP's cells would change by as much against VASP's own.", "DD-RSH-CAM's share of exact exchange comes from the electronic permittivity in r²SCAN, and wasn't made self-consistent. Fitted to the screening in the random-phase approximation on r²SCAN's bands, its inverse range is 1.40 Å⁻¹.", "The search can still miss a lower structure. In 91 settled defects of a random sample, twelve further random starting structures at each charge that they held lowered the least energy at some Fermi level by over 0.1 eV in 11, in r²SCAN's first supercell. The median of those falls was 0.4 eV (17% of the gap), and the largest 1.9 eV. Counting unstable charges too, 27 of 424 states fell by over 0.1 eV. This record's values include no such further random structures.", "To scale any error here, 0.1 eV is 2.7% of this crystal's gap in HSE06. The tests and other runs of ours that the methods' notes cite mostly used earlier builds of the programs."], "on r²SCAN": ["Aligned by the mean electrostatic potential, HSE06's valence-band top lies 0.57 eV below r²SCAN's, and its conduction-band bottom 0.28 eV above r²SCAN's, whose gap is 2.92 eV with the supercell's settings. Unless it is said below, a deep level stays put while those edges move, so its depth changes by that edge's shift.", "With r²SCAN, VASP also relaxed the states that are stable or nearly so in a larger supercell, of 252 atoms whose images lie 15.1 Å apart, and corrected them likewise. That changed their energies by −0.02 eV at +2, −0.02 eV at +1 with the hole trapped and −0.01 eV at 0. The results include those changes, while the structures and the relaxation that follows a capture are the first cell's. Any other charge takes the change of the nearest one that was repeated without a trapped carrier. Counting from the valence-band top, the first cell alone gave (+2/+1) unsettled at 0.25 eV; (+1/0) at 0.66 eV. Not all of that is settled.", "At a charge of 0, it has 10 O at 2.31 to 3.06 Å, where Sr had 12 O at 2.53 to 3.03 Å (of which 2 O are now 3.19 Å away). At a charge of +2, it has 9 O at 2.25 to 3.07 Å, where Sr had 12 O at 2.53 to 3.03 Å (of which 3 O are now 3.14 to 3.21 Å away), and lies 0.3 Å off the site, and one O atom has moved 1.2 Å off its site, and two O have formed a bond of 1.51 Å. At a charge of +1 the defect has the localised hole. 73% of its orbital is on one O, with 6% on another O nearby. The first O's 2 bonds to Ta, of 2.11 Å, lengthen by 0.14 Å, and its 3 bonds to Sr, of 2.49 to 3.07 Å, change by between −0.05 and +0.13 Å.", "The following capture's numbers are only for information, and aren't settled, since the energy of one of its two charges isn't. At a charge of +1 the defect can capture an electron from the conduction-band bottom, which frees 3.09 eV. The atoms then move, by 4.3 amu^½ Å in mass-weighted distance, and give 1.18 eV to phonons, so the emission peaks at 1.91 eV. Of that relaxation, 0.29 eV is the correction for the cell's size, mostly for the ions' polarisation beyond it. The motion and its forces are only those within the cell. By the forces that set off that motion, the phonons' mean energy is 53 meV, and so the Huang–Rhys factor is 22. That makes the band 0.59 eV wide at half its height in the cold, and 0.67 eV at 300 K. The two states' parabolas cross 0.77 eV up, which is the classical barrier to capture without light. Any error in HSE06's gap passes into these energies.", "At a charge of +2, some of the holes are in a bond between the host's own O atoms. In r²SCAN the lowest such bond that we found in the perfect crystal, calculated likewise, has its own level (+2/0) 0.75 eV above the valence-band top. The defect's state in r²SCAN lies 0.58 eV higher than it would with such holes in such bonds far away, so they are taken as the host's, and that method counts no charge from +2 up. A hole traps itself beside it by 0.68 eV, and in the perfect crystal by 0.61 eV, so the defect hardly binds it, and the energy and levels at a charge of +1 aren't counted. Whether a charge more positive than 0 is stable isn't known, since that turns on an energy that this method can't give.", "These numbers aren't settled, and are only for information. With the Fermi level at the valence-band top, the formation energy came out at −0.59 eV at a charge of +2 and −0.34 eV at +1. A localised carrier's energy is from an orbital of the distorted cell without it, and moves with its band edge from r²SCAN to HSE06. Counted from the valence-band top, the runs put the level (+2/+1) at 0.25 eV and the level (+1/0) at 0.68 eV.", "O₂ is taken as no richer than at 1000 K and 1 bar, and all else is at 0 K.", "In such a compound of Bi and Ta, HSE06's gap may be too wide as well as too narrow, and the levels' depths err with it. The edges' error also passes into the formation energies of charged states, and of those with a shallow or localised carrier.", "The chemical potentials rest on energies at 0 K in r²SCAN, by our DFT code, of the elements, the host and any competing phases, each relaxed within its symmetry and searched for lower magnetic states in small cells. Those phases were picked from lists of known and predicted crystals by earlier calculations and learned potentials' estimates, so one may have been missed. Unmeasured cells that seem to be only the host with a little of the guest weren't counted.", "The formation energy depends only on the difference between the two chemical potentials, and other pairs may give the same.", "The potentials depend on a compound of which our lists have no measured structure. If it isn't really so stable, the defect would usually cost less.", "Between the charges +2 and 0 this Cd's Bader charge changes by only 0.03 e, so the carriers that make that difference probably lie mostly on the host's atoms."], "on HSE06": ["Our DFT code then relaxed the perfect cell and three of the defect's structures in HSE06, on the same lattice. The perfect cell's atoms moved by up to 0.07 Å, which gained 0.29 eV, and the defect's structures were given the same moves beforehand. The valence-band top and the gap of 3.76 eV are HSE06's by our DFT code for the crystal's own cell, whose atoms were relaxed likewise, but on a k-mesh and with its symmetry kept. That narrowed the gap by 0.01 eV.", "The study in r²SCAN has these doubts. At a charge of +2, some of the holes are in a bond between the host's own O atoms. In r²SCAN the lowest such bond that we found in the perfect crystal, calculated likewise, has its own level (+2/0) 0.75 eV above the valence-band top. The defect's state in r²SCAN lies 0.58 eV higher than it would with such holes in such bonds far away, so they are taken as the host's, and that method counts no charge from +2 up. A hole traps itself beside it by 0.68 eV, and in the perfect crystal by 0.61 eV, so the defect hardly binds it, and the energy and levels at a charge of +1 aren't counted. Whether a charge more positive than 0 is stable isn't known, since that turns on an energy that this method can't give. The hybrid started only from its structures, so a level beside a charge of +1 isn't settled here either.", "At a charge of +2, some of the holes are in a bond between the host's own O atoms. In HSE06 the lowest such bond that we found in the perfect crystal, calculated likewise, has its own level (+2/0) 0.88 eV above the valence-band top. The defect's state in HSE06 lies 0.66 eV higher than it would with such holes in such bonds far away, so they are taken as the host's, and that method counts no charge from +2 up. Whether a charge more positive than 0 is stable isn't known.", "At each structure's end our DFT code searched for a lower electronic state, with the net spin free. The atoms were held in that search, so it can miss a state that is lower only once they have moved. For the states that count it found none more than 0.03 eV lower.", "With r²SCAN, VASP also relaxed the states that are stable or nearly so in a larger supercell, of 252 atoms whose images lie 15.1 Å apart, and corrected them likewise. That changed their energies by −0.02 eV at +2, −0.02 eV at +1 and −0.01 eV at 0. HSE06 wasn't run in that cell, and its energies at those charges are given the same changes. Any other charge takes the change of the nearest one that was repeated without a trapped carrier. Where its own hole is spread and not trapped, that state takes the change of the one without it.", "As the Fermi level rises through the gap, the defect's charge seems to go from +2 to 0. (+2/0) isn't settled, and came out 0.55 eV above the valence-band top and 3.21 eV below the conduction-band bottom. It takes more than one electron at once (negative U), and there the charge +1 lies 0.27 eV higher. No negative state was found to be stable in the gap.", "Counting from the valence-band top, the study from r²SCAN's energies, in HSE06's gap of 3.77 eV on r²SCAN's structure, has (+2/+1) unsettled at 0.25 eV; (+1/0) at 0.67 eV. That study's energy at a charge of +1 isn't plain r²SCAN's, whose self-interaction tends to spread a carrier. The trapped hole's energy is taken from its orbital, as calculated in the same structure without that carrier. Not all of that study's levels are settled.", "At a charge of 0, it has 10 O at 2.31 to 3.07 Å, where Sr had 12 O at 2.52 to 3.04 Å (of which 2 O are now 3.15 Å away). At a charge of +2, it has 9 O at 2.25 to 3.05 Å, where Sr had 12 O at 2.52 to 3.04 Å (of which 3 O are now 3.13 to 3.21 Å away), and lies 0.3 Å off the site, and one O atom has moved 1.2 Å off its site, and two O have formed a bond of 1.47 Å.", "The defect's own relaxation in HSE06 gained 0.04 eV at +2, 0.02 eV at +1 and 0.01 eV at 0. With self-interaction taken out, the study in r²SCAN traps a hole 0.67 eV from the valence-band top, at a charge of +1. Methods can differ by half an eV or more on such a carrier, even on one structure.", "The following capture's numbers are only for information, and aren't settled, since one of its two states isn't counted as stable. At a charge of +2 the defect can capture an electron from the conduction-band bottom, which frees 2.93 eV. Its luminescence isn't settled, since with the atoms held the charge of +1 didn't stay on the defect, so these numbers are only for information. The atoms then move, by 10.4 amu^½ Å in mass-weighted distance, and give 3.36 eV to phonons, which is more than that, so it gives off no light. Of that relaxation, 0.23 eV is the correction for the cell's size, mostly for the ions' polarisation beyond it. The motion and its forces are only those within the cell. Any error in HSE06's gap passes into these energies. So this capture's relaxation may include a step from one well to another, which one pair of parabolas doesn't describe, and no phonon energy, Huang–Rhys factor, barrier or width is given. This capture is at the level (+2/+1), 0.83 eV above the valence-band top and 2.93 eV below the conduction-band bottom. That isn't among the levels above, since the state at a charge of +1 misses being stable by 0.27 eV where it comes nearest. In that state, with one unpaired electron and 75% of the atoms' spin on one O, it has 10 O at 2.31 to 3.06 Å, where Sr had 12 O at 2.52 to 3.04 Å (of which 2 O are now 3.20 Å away).", "In such a compound of Bi and Ta, HSE06's gap may be too wide as well as too narrow, and the levels' depths err with it."], "on DD-RSH-CAM": ["Our DFT code then relaxed the perfect cell and three of the defect's structures in DD-RSH-CAM, on the same lattice. The perfect cell's atoms moved by up to 0.13 Å, which gained 1.06 eV, and the defect's structures were given the same moves beforehand. The valence-band top and the gap of 4.43 eV are DD-RSH-CAM's by our DFT code for the crystal's own cell, whose atoms were relaxed likewise, but on a k-mesh and with its symmetry kept. That narrowed the gap by 0.03 eV. DD-RSH-CAM's share of exact exchange falls from 100% at short range to 19% at long range, which is the inverse of the crystal's electronic permittivity, and is half way between at 0.3 Å. Where a band edge is made of d levels whose shell isn't full, DD-RSH-CAM's gap can be far too wide: by 1 to 3 eV in the monoxides from MnO to NiO (Liu et al., 2020, J. Phys.: Condens. Matter 32, 015502). In our tests it is 0.7 eV too wide in TiO₂, whose shell is empty, and in LiCoO₂, whose cobalt has no moment, it is 6.5 eV where HSE06 gives 4.2.", "The study in r²SCAN has these doubts. At a charge of +2, some of the holes are in a bond between the host's own O atoms. In r²SCAN the lowest such bond that we found in the perfect crystal, calculated likewise, has its own level (+2/0) 0.75 eV above the valence-band top. The defect's state in r²SCAN lies 0.58 eV higher than it would with such holes in such bonds far away, so they are taken as the host's, and that method counts no charge from +2 up. A hole traps itself beside it by 0.68 eV, and in the perfect crystal by 0.61 eV, so the defect hardly binds it, and the energy and levels at a charge of +1 aren't counted. Whether a charge more positive than 0 is stable isn't known, since that turns on an energy that this method can't give. The hybrid started only from its structures, so a level beside a charge of +1 isn't settled here either.", "At a charge of +2, some of the holes are in a bond between the host's own O atoms. In DD-RSH-CAM the lowest such bond that we found in the perfect crystal, calculated likewise, has its own level (+2/0) 1.38 eV above the valence-band top. The defect's state in DD-RSH-CAM lies 0.75 eV higher than it would with such holes in such bonds far away, so they are taken as the host's, and that method counts no charge from +2 up. Whether a charge more positive than 0 is stable isn't known.", "At each structure's end our DFT code searched for a lower electronic state, with the net spin free. The atoms were held in that search, so it can miss a state that is lower only once they have moved. For the states that count it found none more than 0.03 eV lower.", "With r²SCAN, VASP also relaxed the states that are stable or nearly so in a larger supercell, of 252 atoms whose images lie 15.1 Å apart, and corrected them likewise. That changed their energies by −0.02 eV at +2, −0.02 eV at +1 and −0.01 eV at 0. DD-RSH-CAM wasn't run in that cell, and its energies at those charges are given the same changes. Any other charge takes the change of the nearest one that was repeated without a trapped carrier. Where its own hole is spread and not trapped, that state takes the change of the one without it.", "As the Fermi level rises through the gap, the defect's charge seems to go from +2 to 0. (+2/0) isn't settled, and came out 1.00 eV above the valence-band top and 3.43 eV below the conduction-band bottom. It takes more than one electron at once (negative U), and there the charge +1 lies 0.14 eV higher. No negative state was found to be stable in the gap.", "Counting from the valence-band top, the study from r²SCAN's energies, in HSE06's gap of 3.8 eV, has (+2/+1) unsettled at 0.25 eV; (+1/0) at 0.67 eV. That puts (+1/0) 3.09 eV below HSE06's conduction-band bottom. That study's energy at a charge of +1 isn't plain r²SCAN's, whose self-interaction tends to spread a carrier. The trapped hole's energy is taken from its orbital, as calculated in the same structure without that carrier. Not all of that study's levels are settled.", "At a charge of 0, it has 10 O at 2.32 to 3.05 Å, where Sr had 12 O at 2.53 to 3.03 Å (of which 2 O are now 3.09 Å away). At a charge of +2, it has 9 O at 2.25 to 3.04 Å, where Sr had 12 O at 2.53 to 3.03 Å (of which 3 O are now 3.11 to 3.19 Å away), and lies 0.3 Å off the site, and one O atom has moved 1.2 Å off its site, and two O have formed a bond of 1.45 Å.", "The defect's own relaxation in DD-RSH-CAM gained 0.08 eV at +2, 0.03 eV at +1 and 0.01 eV at 0. With self-interaction taken out, the study in r²SCAN traps a hole 0.67 eV from the valence-band top, at a charge of +1. Methods can differ by half an eV or more on such a carrier, even on one structure.", "The following capture's numbers are only for information, and aren't settled, since one of its two states isn't counted as stable. At a charge of +2 the defect can capture an electron from the conduction-band bottom, which frees 3.29 eV. Its luminescence isn't settled, since with the atoms held the charge of +1 didn't stay on the defect, so these numbers are only for information. The atoms then move, by 10.6 amu^½ Å in mass-weighted distance, and give 3.51 eV to phonons, which is more than that, so it gives off no light. Of that relaxation, 0.23 eV is the correction for the cell's size, mostly for the ions' polarisation beyond it. The motion and its forces are only those within the cell. Any error in DD-RSH-CAM's gap passes into these energies. So this capture's relaxation may include a step from one well to another, which one pair of parabolas doesn't describe, and no phonon energy, Huang–Rhys factor, barrier or width is given. This capture is at the level (+2/+1), 1.14 eV above the valence-band top and 3.29 eV below the conduction-band bottom. That isn't among the levels above, since the state at a charge of +1 misses being stable by 0.14 eV where it comes nearest. In that state, with one unpaired electron and 79% of the atoms' spin on one O, it has 10 O at 2.32 to 3.04 Å, where Sr had 12 O at 2.53 to 3.03 Å (of which 2 O are now 3.15 Å away)."]}, "run_times": ["HSE06 single point, with a search for lower states, in our DFT code, 2 runs (112 atoms): 852 to 5,070 s each on 8 vCPUs (AMD EPYC, Intel Xeon).", "HSE06 relaxation, with a search for lower states, in our DFT code, 4 runs (112 atoms): 1,200 to 3,360 s each on 8 vCPUs (AMD EPYC).", "HSE06 band edges of the host in our DFT code (28 atoms): 61 s on 16 vCPUs (AMD EPYC).", "HSE06 relaxation of the host's own cell in our DFT code (28 atoms): 318 s on 8 vCPUs (AMD EPYC).", "HSE06 band edges of the host in our DFT code (28 atoms): 111 s on 8 vCPUs (AMD EPYC).", "DD-RSH-CAM single point, with a search for lower states, in our DFT code, 2 runs (112 atoms): 1,713 to 13,479 s each on 8 vCPUs (AMD EPYC, Intel Xeon).", "DD-RSH-CAM relaxation, with a search for lower states, in our DFT code, 4 runs (112 atoms): 2,359 to 6,330 s each on 8 vCPUs (AMD EPYC).", "DD-RSH-CAM band edges of the host in our DFT code (28 atoms): 129 s on 16 vCPUs (AMD EPYC).", "DD-RSH-CAM relaxation of the host's own cell in our DFT code (28 atoms): 524 s on 8 vCPUs (AMD EPYC).", "DD-RSH-CAM band edges of the host in our DFT code (28 atoms): 783 s on 8 vCPUs (Intel Xeon).", "HSE06 single point of a reference in our DFT code, 2 runs (1 to 2 atoms): 17 to 36 s each on 8 vCPUs (AMD EPYC).", "r²SCAN single point, with a search for lower states, in our DFT code, 4 runs (112 atoms): 141 to 287 s each on 8 vCPUs (AMD EPYC, Intel Xeon).", "r²SCAN single point of a reference in our DFT code, 2 runs (1 to 2 atoms): 3 s each on 8 vCPUs (AMD EPYC)."]}